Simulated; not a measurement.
{"formula": "AcPdSb", "space_group": "P6_3/mmc", "property": "band gap", "method": {"name": "HSE06, without phonons or spin–orbit coupling, but for the values that name the coupling", "program": "dft", "known_error": "In our tests HSE06 closed several narrow gaps, of up to 0.3 eV, and an optical one of 0.75 eV. A zero can also be false where the real crystal has a lower symmetry."}, "values": {"band_gap_eV": 0.0, "band_gap_with_spin_orbit_eV": 0.0}, "structure": {"cell": {"a": 4.673, "c": 8.599}, "sites": [["Ac", "2a", 0, 0, 0], ["Pd", "2c", "1/3", "2/3", 0.25], ["Sb", "2d", "1/3", "2/3", 0.75]], "relaxed_in": "r²SCAN+rVV10", "starting_structure": "a calculated one from the Alexandria database"}, "ground_state": {"method": "r²SCAN+rVV10", "program": "dft", "energy_above_hull_meV_per_atom": 0, "band_gap_eV": 0.0, "band_gap_with_spin_orbit_eV": 0.0, "magnetic_order": "none"}, "notes_on_the_results": {"notes": ["The valence and conduction bands overlap, by at least 0.39 eV.", "When HSE06 is made self-consistent with spin–orbit coupling, any gap is still under 0.05 eV."]}, "run_times": {"this_property": ["HSE06 single point with band energies (6 atoms, 144 k-points, bands at 3 k-points): 19 s on 16 vCPUs (AMD EPYC).", "HSE06+SOC single point (6 atoms, 144 k-points): 1.9 h on 32 vCPUs (Intel Xeon).", "Together these used 62 vCPU-hours."]}}